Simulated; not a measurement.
{"formula": "Cu2NiAsO6", "space_group": "C2/c", "property": "Bader charges", "method": {"name": "r²SCAN+U (U = 3 eV on Cu and 2.4 eV on Ni), with Bader's analysis of the density", "program": "our DFT code", "known_error": "In our tests on over 100 crystals, our DFT code's and VASP's mean charges of an element differed by 0.01 e in the median, and by about 0.3 e at most, in perchlorates, where our DFT code's match a calculation with all the electrons."}, "notes": ["Sites are numbered by element in the order of the structure's list, and are given only where an element's atoms differ by 0.05 e or more.", "A Bader charge is not an oxidation state: in a salt it's usually smaller, and in an alloy it also counts how the atoms share the space.", "Our own script averages the atoms' charges, and gives any maximum of the density on a bond between two like atoms of a non-metal or metalloid to those atoms.", "The remaining notes are on the crystal's structure and ground state.", "In our tests on ten oxides and oxychlorides of divalent Cu, the gap in r²SCAN with a U missed measured ones by 0.4 eV on average, and was from 1.0 too narrow to 0.4 too wide.", "r²SCAN+U can choose the wrong magnetic order, or give one to a crystal that really has none.", "Where Cu is beyond divalent, the gap and the moments can be false: r²SCAN with a U gave both to LaCuO₃, whose films are paramagnetic metals (Wang et al., arXiv:2504.07369, 2025)."], "caution": "The crystal's structure or ground state is in some doubt; see the notes after the results.", "structure": {"cell": {"a": 9.624, "b": 8.345, "c": 4.977, "beta": 83.57}, "sites": [["Cu", "8f", 0.2269, 0.1318, 0.236], ["Ni", "4e", 0, 0.4201, 0.25], ["As", "4e", 0, 0.777, 0.25], ["O", "8f", 0.1108, 0.2685, 0.0342], ["O", "8f", 0.1047, 0.411, 0.5863], ["O", "8f", 0.1218, 0.0963, 0.585]], "relaxed_in": "r²SCAN+U (U = 3 eV on Cu and 2.4 eV on Ni)", "starting_structure": "a calculated one from the Alexandria database"}, "values": {"mean_charges_e": {"Cu": 1.26, "Ni": 1.45, "As": 2.79, "O": -1.13}, "charges_of_unlike_sites_e": {"O1": -1.12, "O2": -1.08, "O3": -1.18}, "mean_basin_volumes_Å3": {"Cu": 9.8, "Ni": 7.3, "As": 6.2, "O": 11.0}}, "ground_state": {"method": "r²SCAN+U", "program": "our DFT code", "energy_above_hull_meV_per_atom": 92, "magnetic_order": "antiferromagnetic"}, "notes_on_the_results": {"notes": ["The remaining notes are on the crystal's structure and ground state.", "The crystal's relaxation moved far from the starting structure."]}, "run_times": {"this_property": ["Our DFT code, r²SCAN+U single point with Bader charges (20 atoms, 192 k-points, spin-polarised): 40 s on 16 vCPUs (AMD EPYC)."]}}